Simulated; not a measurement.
{"formula": "Cr3C", "space_group": "Pnma", "property": "vacancy", "of": {"defect": "C vacancy", "charge": 0}, "method": {"name": "r²SCAN supercell, relaxed in a fixed cell", "program": "dft", "known_error": "In 25 pure metals the vacancy's energy was 0.3 eV from the measured one on average and up to 1.1 eV off; no alloy or metallic compound was checked, and of magnetic compounds only two oxides, whose O vacancies were 0.3 and 0.9 eV too high."}, "notes": ["It is in a ferrimagnetic supercell of 96 atoms that repeats every 9.5 Å.", "In the compound the chemical potential of C is at most its element's, and wherever it is lower, the vacancy costs less by as much.", "The remaining notes are on the crystal's structure and ground state.", "r²SCAN puts the magnetic metals Cr, Fe and Co too low in energy beside many of their compounds, so one that has been made can seem unstable, most of all where that element is among its competing phases.", "r²SCAN can give a metal moments that are too large, or that the real one lacks, and can choose the wrong order."], "values": {"formation_energy_with_its_atom_put_in_its_element_eV": 2.02, "the_same_with_no_atom_moved_eV": 2.22, "element_as": "graphite (space group P6_3/mmc)", "change_of_net_moment_muB": 2.3}, "structure": {"cell": {"a": 5.195, "b": 6.581, "c": 4.56}, "sites": [["Cr", "4c", 0.0272, 0.25, 0.1538], ["Cr", "8d", 0.1764, 0.0571, 0.6594], ["C", "4c", 0.3744, 0.25, 0.9326]], "relaxed_in": "r²SCAN", "starting_structure": "a calculated one from the Materials Project"}, "ground_state": {"method": "r²SCAN", "program": "dft", "energy_above_hull_meV_per_atom": 113, "magnetic_order": "ferrimagnetic"}, "notes_on_the_results": {"notes": ["Relaxing moves the nearest atoms: 8 Cr by between 0.13 Å inwards and 0.06 Å outwards.", "A learned potential (PET-OMat) gave DFT its first guess, and found no other low minimum by pushing the atoms around this vacancy."]}, "run_times": {"this_property": ["The learned potential PET-OMat, relaxations of a supercell with a vacancy (95 atoms, 1 defect position): 38 s on 16 vCPUs (AMD EPYC).", "r²SCAN relaxation in a fixed cell, 2 runs (18 k-points, spin-polarised, 5 steps): 4.1 min (96 atoms) and 7.7 min (95 atoms) on 16 vCPUs (AMD EPYC).", "r²SCAN single point, 2 runs (spin-polarised): 3.1 min (16 atoms, 1,050 k-points) and 3.6 min (95 atoms, 18 k-points) on 16 vCPUs (AMD EPYC).", "r²SCAN single point (16 atoms, 108 k-points, spin-polarised): 31 s on 4 vCPUs (AMD EPYC).", "r²SCAN single point (95 atoms, 175 k-points, spin-polarised): 11 min on 32 vCPUs (AMD EPYC).", "Together these used 11 vCPU-hours.", "Its runs, timed or not, include those on the perfect crystal, but not any shared ones behind its element's energy."]}}